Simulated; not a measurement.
{"formula": "(NH4)2Cu(PO3F)2·2H2O", "space_group": "C2/m", "property": "magnetic ordering temperature, exchange couplings and magnons", "method": {"name": "r²SCAN+U+rVV10 (U = 3 eV on Cu) fit to collinear orders' energies, with a classical Monte Carlo", "program": "The DFT code and UppASD 6.0.2", "known_error": "Our tests had too few crystals with such spins to give its error."}, "notes": ["The couplings are from the energies of collinear orders, with the relaxed crystal held. 10 runs were made, in cells of up to 54 atoms. The k-meshes have 20 to 36 points.", "They are fitted to E = −Σ J e·e over pairs of unit vectors, so a positive J favours parallel spins. There are 5 couplings, out to 9.0 Å, which take in those of longer bonds. They have as many terms as there are energies, so nothing tests the fit.", "Without a U, this fit gave KCuF₃ five times its measured temperature, so with spins on Cu its temperatures may be far too high.", "The Curie–Weiss temperature is much rougher than an ordering temperature, and can have the wrong sign where couplings compete.", "A coupling's neighbours are the number of such pairs that an atom of its first site has, on average.", "With the same couplings, quantum spins S would have mean-field and Curie–Weiss temperatures (S + 1)/S times as large as these classical ones.", "With a U the couplings and magnons may still be too strong. Classical spins order too low, which can hide that in the temperature.", "The remaining notes are on the crystal's structure and ground state.", "In our tests on ten oxides and oxychlorides of divalent Cu, the gap in r²SCAN with a U missed measured ones by 0.4 eV on average, and was from 1.0 too narrow to 0.4 too wide.", "r²SCAN+U+rVV10 can choose the wrong magnetic order, or give one to a crystal that really has none."], "caution": "Some of these results are doubtful; see the notes after them.", "values": {"neel_temperature_K": null, "mean_field_temperature_K": 33, "curie_weiss_temperature_K": -33, "model_keeps_the_order": true, "magnon_bandwidth_meV": 17, "fastest_magnon_speed_km_per_s": 14, "mean_spins_with_what_they_induce_μB": {"Cu": 1.0}, "chief_couplings": [{"pair": "Cu–Cu", "distance_Å": 5.18, "neighbours": 2, "spins": "opposed", "J_meV": -4.31}, {"pair": "Cu–Cu", "distance_Å": 7.12, "neighbours": 4, "spins": "half opposed", "J_meV": 0.0}, {"pair": "Cu–Cu", "distance_Å": 7.37, "neighbours": 2, "spins": "opposed", "J_meV": 0.0}, {"pair": "Cu–Cu", "distance_Å": 8.03, "neighbours": 4, "spins": "half opposed", "J_meV": 0.0}, {"pair": "Cu–Cu", "distance_Å": 9.01, "neighbours": 4, "spins": "parallel", "J_meV": 0.0}]}, "structure": {"cell": {"a": 13.253, "b": 5.183, "c": 7.374, "beta": 114.52}, "sites": [["N", "4i", 0.3325, 0, 0.2267], ["H", "4i", 0.2476, 0, 0.1775], ["H", "4i", 0.3689, 0, 0.3817], ["H", "8j", 0.0247, 0.1507, 0.3568], ["H", "8j", 0.1427, 0.3418, 0.8269], ["Cu", "2a", 0, 0, 0], ["P", "4i", 0.3667, 0, 0.7749], ["O", "4i", 0.0203, 0, 0.7063], ["O", "4i", 0.4285, 0, 0.6428], ["O", "8j", 0.1207, 0.2579, 0.1018], ["F", "4i", 0.2387, 0, 0.6276]], "relaxed_in": "r²SCAN+U+rVV10 (U = 3 eV on Cu)", "starting_structure": "a measured one from the Crystallography Open Database"}, "ground_state": {"method": "r²SCAN+U+rVV10", "program": "dft", "energy_above_hull_meV_per_atom": 10, "magnetic_order": "antiferromagnetic"}, "notes_on_the_results": {"notes": ["All of one atom's couplings add up to: Cu +8.62 meV. In such a sum each counts as positive where it favours this order. In the model, parallel spins lie 8.6 meV per spin above this order, with the structure held.", "In the model this order is stable against every small turn, so no spiral, canting or other order lies lower.", "In a classical Monte Carlo (UppASD) it orders at 1.4 K, against 33 K in mean field. Its couplings of over a twentieth of the strongest join the spins only into chains. The Monte Carlo's figure then rests on what little holds the order together, and on the shape of the sample that was simulated, so it isn't given as a value. Whether and where the real crystal orders would also depend on quantum fluctuations and on the anisotropy, which is left out.", "The magnons are from linear spin-wave theory without anisotropy. The long waves' speed in the slowest direction couldn't be settled."]}, "run_times": {"this_property": ["r²SCAN+U+rVV10 single point, 10 runs (54 atoms, spin-polarised): from 13 s to 24 s (both of those: 24 k-points) on 16 vCPUs (AMD EPYC), summing to 2.9 min.", "UppASD, classical Heisenberg Monte Carlo temperature scan with the model's ground state and spin waves (2 spins and 16 couplings per cell, supercells of some thousands of spins): 16 s on 16 vCPUs (Intel Xeon).", "Together these used 51 vCPU-minutes."]}}